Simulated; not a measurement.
{"formula": "Ca2Ni3PdGe4", "space_group": "P-4m2", "property": "orbital make-up of the electronic states", "method": {"name": "r²SCAN, with Löwdin's projections of the states", "program": "our DFT code", "known_error": "In our tests on 61 crystals, our DFT code and VASP agreed within 0.05 eV on a centre and 1 point on a share nine times in ten, but another choice of orbitals often changes a share by 10 to 60% of itself, and typically moves a centre by 0.1 eV, or by 0.3 for an early metal's d and 0.7 for a metal's p."}, "notes": ["Our DFT code projects the states on free atoms' orbitals, made orthogonal by Löwdin's method, and our own script averages over energy, so counts and shares are approximate.", "A shell's centre is the mean energy of the middle 80% of its filled states, over all its element's atoms, and its marks are the means around their 10% and 90% points. Its count includes its share of the bonds, so a formally empty shell has one too.", "Energies are from the Fermi level, and states are counted down to −12 eV, or −17 for Ge 4s and Ge 4p. A shell may have gaps between its marks, so its centre is a mean and needn't be a level. Weight in a distant band can pull a mark far out, and the centre too.", "Densities of states are of both spins, and are converged to about 5%, except beside narrow peaks and in dips. Those at the Fermi level are averaged over about 0.1 eV, so beside a steep edge they take in its tail.", "The rest of the states lies in shells that aren't named, such as most elements' outer s, or in no orbital, as between the atoms. Most metals' empty p shells aren't projected on, so their neighbours' counts and shares take in part of that weight.", "The empty d shell of Ca is projected on for the shares, and not for the counts.", "The d shell of Ca is wide enough to take in part of the neighbours' states, so its weight at the Fermi level can be too high."], "structure": {"cell": {"a": 4.12, "c": 9.823}, "sites": [["Ca", "2g", 0, 0.5, 0.2553], ["Ni", "1a", 0, 0, 0], ["Ni", "2g", 0, 0.5, 0.6232], ["Pd", "1b", 0.5, 0.5, 0], ["Ge", "1c", 0.5, 0.5, 0.5], ["Ge", "1d", 0, 0, 0.5], ["Ge", "2g", 0, 0.5, 0.8632]], "relaxed_in": "r²SCAN", "starting_structure": "a calculated one from the Alexandria database"}, "values": {"filled_shells": {"Ni 3d": {"electrons_per_atom": 8.9, "centre_eV": -2.04, "lower_mark_eV": -3.4, "upper_mark_eV": -1.0}, "Pd 4d": {"electrons_per_atom": 9.3, "centre_eV": -3.85, "lower_mark_eV": -5.2, "upper_mark_eV": -2.0}, "Ge 4s": {"electrons_per_atom": 1.5, "centre_eV": -8.93, "lower_mark_eV": -10.9, "upper_mark_eV": -3.7}, "Ge 4p": {"electrons_per_atom": 3.2, "centre_eV": -3.28, "lower_mark_eV": -6.1, "upper_mark_eV": -0.6}}, "states_at_the_fermi_level_per_eV_per_atom": 0.52, "mean_states_per_eV_per_atom_in_ranges_from_the_fermi_level": {"−1.5 to 0 eV": 0.65, "−0.3 to 0 eV": 0.62, "0 to 0.3 eV": 0.46, "0 to 1.5 eV": 0.39}, "shares_at_the_fermi_level_percent": {"Ge 4p": 34, "Ni 3d": 34, "Ca 3d": 14, "Pd 4d": 7, "Ge 4s": 3, "the rest": 8}, "states_at_the_fermi_level_per_eV_per_atom_of_its_element": {"Ca 3d": 0.36, "Ni 3d": 0.58, "Pd 4d": 0.38, "Ge 4s": 0.038, "Ge 4p": 0.44}}, "ground_state": {"method": "r²SCAN", "program": "our DFT code", "energy_above_hull_meV_per_atom": 29, "magnetic_order": "none"}, "notes_on_the_results": {"notes": ["Within 1.5 eV of the Fermi level the density of states, per eV and atom and averaged over about 0.1 eV, is highest (1.13) at the lower end of that range. Within 1.5 eV of the Fermi level it is lowest (0.27) at the upper end of that range."]}, "run_times": {"this_property": ["Our DFT code, r²SCAN single point with density of states, 2 runs (10 atoms, 324 k-points, 1,792-point k-mesh for the density of states): 29 to 33 s each on 16 vCPUs (AMD EPYC).", "Of these, the runs added for the analysis of the shells (methods run: r²SCAN) used 7.7 vCPU-minutes.", "Of these, the runs added for the analysis of the Fermi level (methods run: r²SCAN) used 8.8 vCPU-minutes.", "A calculation may also rest on runs that weren't added for it."]}}